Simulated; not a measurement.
{"formula": "Ba4AuZn3", "space_group": "Pmm2", "property": "Bader charges", "method": {"name": "r²SCAN, with Bader's analysis of the density", "program": "our DFT code", "known_error": "In our tests on over 100 crystals, our DFT code's and VASP's mean charges of an element differed by 0.01 e in the median, and by about 0.3 e at most, in perchlorates, where our DFT code's match a calculation with all the electrons."}, "notes": ["Sites are numbered by element in the order of the structure's list, and are given only where an element's atoms differ by 0.05 e or more.", "A Bader charge is not an oxidation state: in a salt it's usually smaller, and in an alloy it also counts how the atoms share the space.", "Our own script averages the atoms' charges, and gives any maximum of the density on a bond between two like atoms of a non-metal or metalloid to those atoms.", "Electrons between the atoms, as in an electride, count as an atom's unless the density has a maximum there.", "The values leave out spin–orbit coupling."], "structure": {"cell": {"a": 5.11, "b": 4.645, "c": 11.686}, "sites": [["Ba", "1a", 0, 0, 0], ["Ba", "1b", 0, 0.5, 0.2928], ["Ba", "1c", 0.5, 0, 0.5042], ["Ba", "1d", 0.5, 0.5, 0.7951], ["Au", "1a", 0, 0, 0.7074], ["Zn", "1b", 0, 0.5, 0.5966], ["Zn", "1c", 0.5, 0, 0.1932], ["Zn", "1d", 0.5, 0.5, 0.1008]], "relaxed_in": "r²SCAN", "starting_structure": "a calculated one from the Alexandria database"}, "values": {"mean_charges_e": {"Ba": 1.03, "Au": -1.47, "Zn": -0.88}, "charges_of_unlike_sites_e": {"Ba1": 1.03, "Ba2": 0.98, "Ba3": 1.02, "Ba4": 1.08, "Zn1": -0.67, "Zn2": -0.98, "Zn3": -0.99}, "mean_basin_volumes_Å3": {"Ba": 34.5, "Au": 39.6, "Zn": 33.2}}, "ground_state": {"method": "r²SCAN", "program": "our DFT code", "energy_above_hull_meV_per_atom": 22, "magnetic_order": "none"}, "run_times": {"this_property": ["Our DFT code, r²SCAN single point with Bader charges (8 atoms, 336 k-points): 68 s on 4 vCPUs (AMD EPYC)."]}}